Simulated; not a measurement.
{"formula": "Li5TaO5", "space_group": "C2/m", "property": "phonon spectrum", "method": {"name": "harmonic phonons by finite displacements in r²SCAN", "program": "The DFT code for the forces and phonopy 4.13 for the interpolation, with our own scripts for the force constants and sums", "known_error": "In our tests of r²SCAN on insulators without moments, the highest optical frequency at Γ, without any longitudinal shift, was typically 1.3% from the measured one (91 crystals) and the entropy at 298 K 1.2% (62), with nine in ten within about 6 and 4%, but one soft polar mode was 30% too low."}, "notes": ["The force constants are from frozen waves at 14 distinct wavevectors, on a superlattice that is at least 14 Å across.", "The LO–TO splitting is from Born charges and ε∞ found by perturbation theory with r²SCAN.", "The optical frequencies at Γ are without the shift of the longitudinal modes.", "The sums over the modes are given whether or not the crystal survives to each temperature, and leave out anharmonicity and thermal expansion.", "An instability between the calculated wavevectors could be missed, as could a weak one to a uniform strain.", "The Debye temperature is that of a Debye spectrum with the same mean frequency, and can lie far from the usual one, which rests on the sound waves.", "The dispersion's lines are in the reciprocal axes of the conventional cell, and run from Γ up to the wave that doubles the primitive cell. A point with * is interpolated, which is least sure for the lowest branches, and can make a real mode imaginary. At ζ = 0 the longitudinal modes have their shift for that direction.", "Wavevectors q are in the reciprocal axes of the conventional cell.", "The values leave out spin–orbit coupling.", "The remaining notes are on the crystal's structure and ground state.", "In a wide-gap oxide of Ti, V, Nb, Ta, Mo or W, the gap in r²SCAN is typically 0 to 15% below the measured edge of absorption, by our tests."], "caution": "The crystal's structure or ground state is in some doubt; see the notes after the results.", "structure": {"cell": {"a": 9.709, "b": 3.993, "c": 5.794, "beta": 108.64}, "sites": [["Li", "2a", 0, 0, 0], ["Li", "4i", 0.2856, 0, 0.1535], ["Li", "4i", 0.3081, 0, 0.6393], ["Ta", "2c", 0, 0, 0.5], ["O", "2d", 0, 0.5, 0.5], ["O", "4i", 0.1459, 0, 0.3265], ["O", "4i", 0.1569, 0, 0.8177]], "relaxed_in": "r²SCAN", "starting_structure": "a calculated one from the Materials Project"}, "values": {"has_imaginary_modes": false, "highest_frequency_cm-1": 886, "optical_frequencies_at_gamma_cm-1": [113, 175, 226, 240, 254, 266, 266, 306, 316, 334, 336, 345, 346, 371, 395, 399, 402, 426, 452, 459, 477, 487, 487, 517, 529, 539, 604, 604, 621, 755], "highest_longitudinal_frequency_at_gamma_cm-1": 828, "frequencies_at_zone_boundary_cm-1": {"q = (0, 0, 1/2)": [53, 66, 122, 180, 225, 237, 237, 273, 273, 291, 306, 314, 316, 350, 351, 371, 380, 396, 400, 412, 415, 442, 469, 473, 476, 485, 504, 544, 552, 605, 655, 747, 789], "q = (1, 0, 1/2)": [63, 102, 130, 198, 222, 237, 245, 251, 278, 287, 292, 297, 340, 357, 362, 369, 375, 390, 390, 399, 425, 454, 461, 469, 480, 483, 524, 536, 541, 609, 626, 722, 784], "q = (1, 0, 0)": [65, 90, 122, 172, 220, 240, 245, 254, 268, 290, 311, 317, 333, 341, 351, 377, 382, 390, 394, 397, 398, 406, 438, 474, 480, 493, 539, 571, 580, 614, 618, 732, 795], "q = (1/2, 1/2, 0)": [107, 117, 130, 141, 193, 222, 231, 265, 281, 304, 304, 316, 332, 336, 349, 358, 377, 396, 417, 418, 444, 466, 489, 499, 505, 508, 534, 539, 601, 602, 661, 675, 886], "q = (1/2, 1/2, 1/2)": [114, 126, 135, 150, 198, 247, 266, 267, 291, 292, 310, 321, 336, 356, 369, 372, 390, 409, 417, 418, 442, 447, 459, 486, 492, 496, 527, 564, 576, 630, 657, 671, 885]}, "dispersion_cm-1": {"(ζ, 0, 0)": {"ζ = 0": [0, 0, 0, 113, 175, 236, 240, 262, 266, 291, 316, 334, 336, 345, 346, 360, 371, 395, 399, 402, 426, 452, 470, 481, 487, 507, 517, 539, 594, 604, 604, 755, 784], "ζ = 1/2": [57, 61, 94, 158, 178, 228, 251, 258, 268, 294, 303, 332, 334, 346, 353, 359, 368, 394, 397, 400, 415, 432, 459, 478, 483, 498, 531, 546, 594, 609, 611, 742, 791], "ζ = 1": [65, 90, 122, 172, 220, 240, 245, 254, 268, 290, 311, 317, 333, 341, 351, 377, 382, 390, 394, 397, 398, 406, 438, 474, 480, 493, 539, 571, 580, 614, 618, 732, 795]}, "(0, ζ, 0)": {"ζ = 0": [0, 0, 0, 175, 177, 226, 240, 253, 266, 267, 306, 316, 334, 336, 345, 371, 393, 399, 402, 426, 452, 459, 477, 487, 487, 498, 517, 529, 539, 604, 621, 755, 828], "ζ = 1/2": [91, 109, 128, 163, 193, 224, 224, 271, 283, 298, 304, 319, 320, 338, 352, 362, 372, 400, 411, 443, 447, 457, 473, 498, 503, 511, 535, 545, 593, 606, 659, 678, 886], "ζ = 1": [65, 90, 122, 172, 220, 240, 245, 254, 268, 290, 311, 317, 333, 341, 351, 377, 382, 390, 394, 397, 398, 406, 438, 474, 480, 493, 539, 571, 580, 614, 618, 732, 795]}, "(0, 0, ζ)": {"ζ = 0": [0, 0, 0, 113, 179, 235, 240, 254, 266, 287, 308, 316, 334, 336, 346, 366, 371, 395, 399, 402, 426, 452, 477, 482, 487, 493, 517, 532, 604, 604, 618, 755, 786], "ζ = 1/4*": [40, 45, 90, 137, 204, 236, 238, 268, 277, 291, 300, 302, 322, 342, 360, 367, 379, 383, 403, 424, 427, 433, 469, 480, 485, 494, 503, 537, 576, 605, 638, 751, 789], "ζ = 1/2": [53, 66, 122, 180, 225, 237, 237, 273, 273, 291, 306, 314, 316, 350, 351, 371, 380, 396, 400, 412, 415, 442, 469, 473, 476, 485, 504, 544, 552, 605, 655, 747, 789]}}, "density_of_states": {"bin_width_cm-1": 50, "percent_of_modes": [0, 4, 5, 5, 7, 9, 12, 12, 11, 11, 7, 4, 5, 2, 2, 1, 1, 2]}, "mean_frequency_cm-1": 391, "mean_frequency_by_element_cm-1": {"Li": 399, "Ta": 176, "O": 425}, "debye_temperature_of_the_mean_frequency_K": 750, "widest_gap_cm-1": 28, "branch_groups": [{"branches": 32, "range_cm-1": [0, 755], "kinetic_energy_percent": {"Li": 47, "O": 44}}, {"branches": 1, "range_cm-1": [783, 886], "kinetic_energy_percent": {"O": 89}}], "zero_point_energy_meV_per_atom": 72.7, "vibrational_free_energy_meV_per_atom": {"50 K": 73, "100 K": 72, "200 K": 66, "298 K": 53, "600 K": -22, "1000 K": -176}, "vibrational_entropy_J_per_K_mol_atoms": {"50 K": 0.6, "100 K": 2.8, "200 K": 9.4, "298 K": 15.9, "600 K": 30.6, "1000 K": 42.7}, "isochoric_heat_capacity_J_per_K_mol_atoms": {"50 K": 1.5, "100 K": 5.5, "200 K": 13.9, "298 K": 18.4, "600 K": 22.9, "1000 K": 24.2}, "isochoric_specific_heat_at_298_K_J_per_g_K": 0.685, "mean_on_site_force_constant_N_per_m": {"Li": 70, "Ta": 538, "O": 207}, "rms_displacement_along_one_axis_at_298_K_Å": {"Li": 0.107, "Ta": 0.06, "O": 0.085}, "rms_displacement_along_one_axis_at_0_K_Å": {"Li": 0.082, "Ta": 0.028, "O": 0.057}, "rms_displacement_by_axis_at_298_K_Å": {"Li": {"a": 0.112, "b": 0.107, "c": 0.103}, "Ta": {"a": 0.06, "b": 0.059, "c": 0.058}, "O": {"a": 0.086, "b": 0.086, "c": 0.084}}}, "ground_state": {"method": "r²SCAN", "program": "dft", "energy_above_hull_meV_per_atom": 4, "magnetic_order": "none"}, "notes_on_the_results": {"notes": ["The zone's boundary is listed only where a wave doubles the cell. The softest mode there has 91% of its kinetic energy on Ta, and moves the atoms mostly along b. Ta moves furthest.", "The remaining notes are on the crystal's structure and ground state.", "Learned potentials relaxed some other structures of this formula and put them higher, and DFT didn't calculate them, so one may still be lower."]}, "run_times": {"this_property": ["r²SCAN single point, 104 runs: from 7 s (11 atoms, 128 k-points) to 26 s (22 atoms, 64 k-points) on 4 vCPUs (AMD EPYC), summing to 30 min.", "r²SCAN single point, 109 runs (44 atoms, 32 k-points): 11 to 23 s each on 16 vCPUs (AMD EPYC), summing to 24 min.", "r²SCAN DFPT permittivity and Born charges with their ground state (11 atoms, 100 k-points, further k-points of its own for the field's response): 9 s on 16 vCPUs (AMD EPYC).", "phonopy, phonon spectrum and thermal properties from given force constants (11 atoms): 25 s on 4 vCPUs (Intel Xeon).", "phonopy, phonon density of states from given force constants (11 atoms): 11 s on 4 vCPUs (Intel Xeon).", "phonopy, phonon dispersion from given force constants (11 atoms): 2 s on 4 vCPUs (Intel Xeon).", "Together these used 8.5 vCPU-hours."]}}